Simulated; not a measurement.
{"formula": "Co3Ni4", "space_group": "I4/mmm", "property": "surface energy and work function", "of": {"face": "(0 0 1)", "terminations": ["Ni, with Co at 1.74 Å and Co at 3.48 Å beneath it as cut", "Ni, with Co at 1.75 Å and Ni at 3.49 Å beneath it as cut"]}, "method": {"name": "r²SCAN on a slab", "program": "dft", "known_error": "In our r²SCAN tests on four faces of Fe and Ni, work functions were 0.25 to 1.0 eV too low, and Fe's mean surface energy matched measurement; other magnets' are untested."}, "notes": ["The slab was started in the crystal's magnetic order, and no other was tried at the face.", "The surface stress is rough: in our test on one face of a metal, it went from 0.8 to 1.9 N/m with the mesh and the thickness.", "The moments are sizes, for each element's outermost atoms, however deep those lie. Each is within a sphere whose radius is about 0.4 of its atom's shortest bond, so a change in that bond at the face changes the value by that alone.", "The cut breaks 66.1 Ni–Ni (2.48 Å) bonds per nm², for the two new faces together.", "The slab's two sides differ, so its energy and stress are their means, and any pair of numbers is in the order of the terminations.", "The slab is bare and stoichiometric. A learned potential (PET-OMat) chose its cut and starting positions, from which r²SCAN relaxed it, with its middle held. A reconstruction may have been missed, and no other thickness was tried.", "The remaining notes are on the crystal's structure and ground state.", "r²SCAN puts the magnetic metals Cr, Fe and Co too low in energy beside many of their compounds, so one that has been made can seem unstable, most of all where that element is among its competing phases.", "r²SCAN can give a metal moments that are too large, or that the real one lacks, and can choose the wrong order."], "values": {"mean_surface_energy_J_per_m2": 2.51, "work_function_eV": [4.66, 4.58], "mean_tensile_surface_stress_averaged_over_directions_N_per_m": 1.5, "outer_atoms_move_out_from_slab_middle_A": [{"Ni": -0.02}, {"Ni": -0.07}], "moment_within_spheres_of_topmost_atoms_μB": [{"Ni": 0.85, "Co": 1.99}, {"Ni": 0.84, "Co": 2.03}], "their_moment_within_spheres_in_the_crystal_μB": [{"Ni": 0.74, "Co": 1.97}, {"Ni": 0.75, "Co": 1.99}]}, "structure": {"cell": {"a": 2.459, "c": 24.513}, "sites": [["Co", "2a", 0, 0, 0], ["Co", "4e", 0, 0, 0.2855], ["Ni", "4e", 0, 0, 0.1434], ["Ni", "4e", 0, 0, 0.4287]], "relaxed_in": "r²SCAN", "starting_structure": "a calculated one from the Alexandria database", "slab": {"atoms": 7, "thickness_A": 12.3, "surface_cell": {"a": 2.46, "b": 2.46, "gamma": 90.0}}}, "ground_state": {"method": "r²SCAN", "program": "dft", "energy_above_hull_meV_per_atom": 19, "magnetic_order": "ferromagnetic"}, "run_times": {"this_property": ["The learned potential PET-OMat, first guess at the structure, which DFT may not use (7 atoms): 9 s on 4 vCPUs (Intel Xeon).", "The learned potential PET-OMat, screening and relaxations of candidate slabs, 3 runs (at most 96 atoms): from 24 s (1 face) to 57 s (14 faces) on 16 vCPUs (AMD EPYC), summing to 1.9 min.", "r²SCAN relaxation in a fixed cell (42 atoms, 45 k-points, spin-polarised, cell with vacuum, 4 steps): 8 s on one H100 GPU.", "r²SCAN relaxation in a fixed cell (7 atoms, 225 k-points, spin-polarised, cell with vacuum, 4 steps): 42 s on 4 vCPUs (Intel Xeon 6975P-C).", "r²SCAN relaxation in a fixed cell (35 atoms, 45 k-points, spin-polarised, cell with vacuum, 4 steps): 4.0 min on 16 vCPUs (Intel Xeon).", "r²SCAN single point, 2 runs (spin-polarised): 8 s (7 atoms, 2,904 k-points) and 9 s (42 atoms, 88 k-points, cell with vacuum) on one H100 GPU.", "r²SCAN single point, 2 runs (7 atoms, spin-polarised): 44 s (484 k-points, cell with vacuum) and 85 s (2,904 k-points) on 4 vCPUs.", "r²SCAN single point, 2 runs (spin-polarised): 2.9 min (7 atoms, 2,970 k-points) and 13 min (35 atoms, 110 k-points, cell with vacuum) on 16 vCPUs (Intel Xeon).", "Together these used 6.1 vCPU-hours and 25 s of an H100.", "These runs were for 3 cuts of its faces together."]}}